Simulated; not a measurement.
{"formula": "NaPb2PuBr8", "space_group": "P-1", "property": "relaxed structure and formation energy", "method": {"name": "r²SCAN+rVV10", "program": "dft", "known_error": "On compounds of Pa to Cm in our tests, with or without rVV10, it missed over 50 measured formation enthalpies by 0.07 to 0.08 eV per atom and 147 volumes by 2.2% on average."}, "notes": ["A learned potential took the relaxation's first steps, and DFT finished it. No distortion of lower symmetry was looked for, except any that an order of spins or orbitals brings, so the crystal may be unstable against one.", "The values with spin–orbit coupling rest on a further run, with no atom moved and the spins started along c. All the others leave it out. With Pa to Cm we haven't tested the coupling's effect on the formation energy against measurement, and it can differ much between functionals and between programs.", "The hull is built from a list of measured and predicted phases of these elements, in the same method. Most of those were relaxed by a learned potential and then loosely by DFT, which in a few left the potential's cell as it was.", "In our tests the cohesive energies of Th to Cm missed by up to 1 eV per atom.", "Without spin–orbit coupling, which lowers free atoms of Tl, Pb, Bi and Po, the cohesive energy is too high.", "The density takes Pu's mass number as 244.", "A label such as Br1 counts that element's sites, in the structure's order.", "The formation energy is relative to bcc Na, fcc Pb, distorted δ-Pu (not its usual form, antiferromagnetic in r²SCAN+rVV10, unlike the real metal) and solid Br₂.", "Our list of phases has no other structure of this formula, so none was compared.", "A partly filled 5f shell has several states in r²SCAN, and a calculation can end in one that is up to 0.1 eV per atom above the lowest, with another gap and another ranking of the magnetic orders.", "The moments on plutonium are the spins alone, without the orbital moment, which opposes the spin and is usually as large or larger. The real moments on plutonium, and their order, may be quite different, or they may vanish. With five 5f electrons plutonium's real moment is about 1 μB at most, and with six it is zero, so a larger spin here doesn't mean a larger real moment.", "Plutonium has no stable isotope, so this crystal is radioactive.", "With spin–orbit coupling a gap in r²SCAN+rVV10 is usually too narrow, so it needn't be nearer the real one than the gap without.", "r²SCAN+rVV10 can choose the wrong magnetic order, or give one to a crystal that really has none."], "caution": "Some of these results are doubtful; see the notes after them.", "structure": {"cell": {"a": 6.66, "b": 7.053, "c": 8.81, "alpha": 90.18, "beta": 89.73, "gamma": 89.61}, "sites": [["Na", "1a", 0, 0, 0], ["Pb", "2i", 0.4988, 0.4996, 0.2404], ["Pu", "1b", 0, 0, 0.5], ["Br", "2i", 0.2445, 0.8584, 0.2548], ["Br", "2i", 0.2445, 0.8554, 0.7443], ["Br", "2i", 0.2329, 0.3411, 0.5014], ["Br", "2i", 0.2462, 0.3451, -0.0004]], "relaxed_in": "r²SCAN+rVV10", "before_relaxation": {"source": "a calculated one from the Alexandria database", "space_group": "P-1", "cell": {"a": 6.819, "b": 7.184, "c": 9.001, "alpha": 89.5, "beta": 89.65, "gamma": 89.27}, "sites": [["Na", "1a", 0, 0, 0], ["Pb", "2i", 0.4995, 0.4989, 0.2422], ["Pu", "1b", 0, 0, 0.5], ["Br", "2i", 0.231, 0.8462, 0.2596], ["Br", "2i", 0.2337, 0.8498, 0.7406], ["Br", "2i", 0.242, 0.3289, 0.5037], ["Br", "2i", 0.2621, 0.3403, 0.001]]}}, "values": {"formation_energy_eV_per_atom": -1.427, "energy_above_hull_meV_per_atom": 46, "cohesive_energy_eV_per_atom": 3.34, "band_gap_eV": 1.06, "gap_is_direct": true, "least_direct_gap_eV": 1.06, "density_g_per_cm3": 5.3, "volume_Å3_per_atom": 34.49, "magnetic_order": "ferromagnetic", "kind_of_order_is_decided_in_this_method": false, "net_moment_μB_per_formula_unit": 5.0, "formation_energy_with_spin_orbit_eV_per_atom": -1.369, "band_gap_with_spin_orbit_eV": 0.89, "dimensions_of_bonding": 3, "is_polar": false, "nearest_neighbours_Å": {"Pu–Br": 2.87, "Pb–Br": 2.93, "Na–Br": 2.94}, "neighbours": {"Na": "6 Br (2 at 2.94 and 4 at 2.95 Å) [NaBr₆ octahedron, angles 81 to 99°]", "Pb": "6 Br at 2.93 to 3.11 Å [PbBr₆ octahedron, angles 85 to 94°]", "Pu": "6 Br (4 at 2.87 and 2 at 2.89 Å) [PuBr₆ octahedron, angles 83 to 97°]", "Br1 and Br2": "1 Pu at 2.87 to 2.89 Å, 1 Na at 2.95 Å and 1 Pb at 3.03 to 3.04 Å", "Br3": "1 Pu at 2.87 Å and 2 Pb at 3.11 Å", "Br4": "2 Pb at 2.93 Å and 1 Na at 2.94 Å"}, "lowest_mixture_of_other_formulas": [{"formula": "PbBr2", "space_group": "Pnma", "share_of_atoms": 0.5, "formation_energy_eV_per_atom": -1.055, "structure_is_from": "the Materials Project"}, {"formula": "PuBr3", "space_group": "C2/m", "share_of_atoms": 0.333, "formation_energy_eV_per_atom": -1.936, "structure_is_from": "the Materials Project"}, {"formula": "NaBr", "space_group": "Fm-3m", "share_of_atoms": 0.167, "formation_energy_eV_per_atom": -1.8, "structure_is_from": "the Materials Project"}], "energy_above_that_mixture_meV_per_atom": 46}, "notes_on_the_results": {"notes": ["The lowest orders that were compared lie within 1 meV per magnetic atom of each other, so in this method the crystal would order only below about 10 K, if at all, unless other pairs of spins couple more strongly.", "The crystal's structure is within 0.1 Å of space group P2/m.", "Through its 6 Br, Na shares edges with 2 Pu, and corners with 8 Pb. Through its 6 Br, Pb shares edges with 2 Pb, and corners with 4 Na and 4 Pu. Through its 6 Br, Pu shares edges with 2 Na, and corners with 8 Pb.", "The magnetic order is undecided, since the lowest states are too close to rank with confidence.", "The band gap is direct, at the zone-boundary point k = (0.5, 0.5, 0.5). Both edges of the gap belong to the majority spin. The valence bands are as high at the zone-boundary point k = (0, 0.5, −0.5), to within 0.01 eV. r²SCAN puts the filled 5f levels of plutonium too high and the empty ones too low, so the real gap may be much wider than r²SCAN's, as it was by 1.5 to 2 eV in our tests of three dioxides. Here k is in the reciprocal axes of the conventional cell.", "Spin–orbit coupling changes the gap by at most a third, and on average narrows the direct gaps by under a third of the least one, so the bands are taken not to be inverted by it."]}, "run_times": {"relaxation_and_ground_state": ["The learned potential PET-OMat, first guess at the structure, which DFT may not use (12 atoms): 8 s on 4 vCPUs (Intel Xeon).", "r²SCAN+rVV10 single point, 8 runs (spin-polarised): from 18 s (24 atoms, 8 k-points, light settings) to 2.1 min (12 atoms, 24 k-points) on 16 vCPUs, summing to 4.9 min.", "r²SCAN+rVV10 single point, 3 runs (12 atoms, 16 k-points, spin-polarised, light settings): 49 to 53 s each on 4 vCPUs (Intel Xeon), summing to 2.5 min.", "r²SCAN+rVV10 relaxation, with its SCF unconverged (12 atoms, 24 k-points, spin-polarised): 1.9 min on 16 vCPUs (Intel Xeon).", "r²SCAN+rVV10 relaxation, 5 runs (spin-polarised): from 2.3 min (12 atoms, 108 k-points, 2 steps) to 26 min (12 atoms, 24 k-points, 16 steps) on 16 vCPUs, summing to 52 min.", "r²SCAN+rVV10 single point with band energies, 3 runs (12 atoms, spin-polarised): from 2.4 min (16 k-points, bands at 17 k-points) to 4.8 min (108 k-points, bands at 116 k-points) on 16 vCPUs, summing to 12 min.", "r²SCAN+rVV10+SOC single point with band energies, 2 runs (12 atoms, 16 k-points): 82 s (bands at 17 k-points) and 16 min (with a search for the band edges over many further k-points) on 16 vCPUs.", "Together these used 24 vCPU-hours."]}}